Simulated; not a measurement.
{"material": "amorphous Ga₇₁Si₂₉ oxide", "family": "amorphous oxide semiconductors", "design": {"base": "Ga", "second": "Si", "second_percent": 29, "third": null, "third_percent": 0, "fourth": null, "fourth_percent": 0}, "nominal_atomic_percent": {"Ga": 26.84, "O": 62.19, "Si": 10.96}, "method": "One cell of this glass, which learned potentials quenched from the melt and DFT then relaxed. One cell's values scatter about the glass's. Springs kept the hot anions from pairing. So fast a quench leaves more disorder than a real glass has, and the composition may really crystallise or unmix. VASP then calculated the cells in r²SCAN+rVV10 at one k-point, without spin. A cell counts as relaxed if no force is over 0.15 eV/Å. A learned potential proposes how the ions follow a strain or a field, and directions in which it slides are pinned. That can leave one cell's modulus a fifth too high. The moduli are Voigt's averages, an upper bound. Neighbours are counted within 1.32 times the cation's usual distance to its three nearest anions, and their means are over the cations. The mean bond length averages each kind of bond's median. The formation energy is from the elements' crystals and molecules, whose runs had their own cutoff and k-meshes, with no correction. The electrons' responses are plain r²SCAN's. The spectrum is of independent electrons on a finer mesh, with the empty bands raised by HSE06's shift. Tauc's line is fitted where α is 30,000 to 200,000 per cm, and no gap is given where it ends well below the cells' lowest transitions. The index is at 633 nm, from ε∞ in a finite field, with that spectrum's dispersion.", "check_against_measurements": {"summary": "Against measurements on dense films and bulk glasses of oxides and oxynitrides, this method's mean error, and its root-mean-square error in a change, were: density 1% low and 5% (45 cases); Young's modulus 18% low and 21% (29 cases); index 1% high and 3% (34 cases); dielectric constant κ 3% low and 37% (76 cases); Tauc gap 13% low and 23% (31 cases, and 1 with no value). Over amorphous materials of all sorts, they were 1% high and 2% for 50 bond lengths, and 1% high and 13% for 53 coordination numbers. No formation energy or thermal conductivity was compared.", "properties": {"density": {"bar": "met", "least_change_taken_as_resolved": "12%"}, "Young's modulus": {"bar": "missed, with an error in a change of 21% (23% among films), against a bar of 11% and 64% for predicting no change", "least_change_taken_as_resolved": "26%"}, "refractive index": {"bar": "missed, with an error in a change of 4.1% among films, against a bar of 3.5% and 19% for predicting no change", "least_change_taken_as_resolved": "7%"}, "dielectric constant κ": {"bar": "missed, with an error in a change of 37% (45% among films), against a bar of 15% and 90% for predicting no change", "least_change_taken_as_resolved": "57%"}, "mean bond length": {"bar": "missed, with an error in a change of 2.7% among films, against a bar of 2% and 22% for predicting no change", "least_change_taken_as_resolved": "4%"}, "mean coordination number": {"bar": "missed, with an error in a change of 13% (15% among films), against a bar of 10% and 69% for predicting no change", "least_change_taken_as_resolved": "17%"}}}, "atoms_in_the_cell": {"Ga": 28, "O": 64, "Si": 11}, "density_g_per_cm3": 4.385, "youngs_modulus_gpa": 107.431, "mean_coordination": 4.462, "mean_bond_length_angstrom": 1.826, "formation_energy_ev_per_atom": -2.276, "static_dielectric_constant": 8.744, "refractive_index": 1.774, "tauc_gap_ev": 3.953, "bulk_modulus_gpa": 84.066, "shear_modulus_gpa": 41.737, "electronic_dielectric_constant": 3.078, "hse06_gap_between_levels_at_gamma_ev": 3.727, "failures": [], "structure_from_the_learned_potential": {"cubic_cell_side_angstrom": 10.857, "positions_angstrom": {"Ga": [[0.422, 4.998, 7.422], [4.197, 6.001, 3.205], [5.402, 3.387, 7.526], [9.962, 6.89, 5.043], [2.312, 7.375, 5.82], [7.825, 5.558, 3.344], [7.439, 10.713, 1.34], [6.592, 5.612, 5.787], [5.198, 4.89, 10.135], [1.343, 3.03, 0.701], [8.294, 3.623, 8.119], [3.068, 4.643, 5.792], [4.778, 6.825, 7.904], [4.201, 1.81, 10.37], [1.69, 8.364, 3.262], [10.338, 4.175, 2.615], [0.047, 10.589, 8.781], [6.024, 0.662, 5.294], [9.444, 7.534, 1.691], [10.094, 5.231, 10.34], [7.735, 6.791, 9.662], [2.542, 8.587, 9.239], [8.757, 10.411, 5.288], [6.823, 8.844, 7.096], [3.338, 7.973, 1.116], [1.823, 10.752, 0.747], [5.647, 9.534, 9.848], [1.683, 2.288, 4.21]], "O": [[6.73, 8.043, 10.789], [7.617, 2.116, 8.84], [2.602, 1.542, 0.516], [3.318, 10.62, 6.731], [3.589, 6.278, 4.931], [9.329, 0.799, 6.493], [2.999, 1.743, 8.499], [0.63, 1.258, 7.586], [6.965, 9.915, 5.51], [9.316, 6.84, 10.857], [9.7, 10.529, 3.769], [7.301, 10.45, 7.978], [7.645, 7.185, 2.276], [1.735, 3.692, 7.616], [3.98, 8.898, 10.467], [9.225, 8.599, 5.949], [2.599, 6.934, 2.494], [3.978, 4.334, 2.484], [6.942, 0.003, 10.428], [8.678, 5.047, 9.207], [9.94, 3.417, 7.285], [8.278, 7.932, 8.269], [8.909, 9.547, 1.397], [2.944, 7.696, 7.629], [6.075, 5.58, 3.991], [0.753, 5.554, 9.248], [8.039, 1.404, 2.002], [7.005, 4.053, 6.843], [0.006, 8.907, 8.056], [10.476, 4.079, 0.786], [4.541, 0.21, 4.433], [1.911, 0.484, 4.418], [8.393, 5.947, 5.082], [4.553, 4.911, 6.92], [5.08, 2.183, 1.023], [2.016, 7.283, 10.596], [0.735, 2.5, 9.843], [10.159, 6.517, 7.019], [4.682, 0.301, 9.207], [5.397, 8.645, 8.284], [3.698, 5.816, 9.384], [2.84, 8.951, 4.761], [5.191, 1.601, 6.887], [6.06, 7.175, 6.506], [8.608, 3.71, 3.206], [4.993, 7.227, 1.829], [2.364, 4.51, 0.233], [2.522, 9.484, 1.875], [9.417, 0.286, 9.559], [6.186, 3.077, 3.083], [9.838, 6.005, 2.939], [6.209, 9.54, 1.995], [0.717, 7.686, 4.766], [4.973, 3.238, 9.319], [6.177, 5.983, 9.034], [3.087, 3.048, 5.034], [0.23, 0.307, 1.533], [1.528, 5.632, 6.125], [5.993, 4.659, 0.875], [0.093, 2.546, 5.118], [1.581, 10.134, 9.768], [7.488, 1.523, 4.612], [0.01, 8.588, 2.345], [0.997, 3.106, 2.631]], "Si": [[10.381, 1.991, 6.48], [9.678, 8.03, 7.435], [7.889, 0.541, 9.111], [2.213, 5.723, 10.08], [7.604, 2.352, 3.215], [6.397, 8.005, 1.552], [5.234, 3.554, 1.859], [4.058, 0.748, 7.755], [10.161, 10.119, 2.305], [3.154, 10.545, 5.037], [1.51, 2.385, 8.475]]}}, "structure_relaxed_by_dft": {"cubic_cell_side_angstrom": 10.755, "positions_angstrom": {"Ga": [[0.208, 4.921, 7.246], [4.11, 5.909, 3.251], [5.239, 3.452, 7.518], [10.323, 6.332, 4.848], [2.444, 7.566, 5.771], [7.672, 5.477, 3.256], [7.329, 10.587, 1.437], [6.738, 5.562, 5.717], [5.176, 4.879, 10.206], [1.331, 2.995, 0.65], [8.154, 3.558, 8.081], [2.739, 4.505, 5.774], [4.758, 6.652, 7.834], [4.271, 1.757, 10.341], [1.739, 8.371, 3.254], [10.323, 4.134, 2.587], [0.024, 10.545, 8.609], [5.95, 0.861, 5.229], [9.45, 7.48, 1.71], [10.073, 5.155, 10.24], [7.733, 6.712, 9.596], [2.541, 8.552, 9.149], [8.566, 10.367, 5.243], [6.796, 8.726, 6.958], [3.353, 7.902, 1.095], [1.815, 10.662, 0.704], [5.674, 9.447, 9.63], [1.585, 2.159, 4.144]], "O": [[6.713, 7.993, 10.678], [7.488, 2.081, 8.829], [2.595, 1.555, 0.436], [3.38, 10.542, 6.576], [3.299, 6.119, 4.97], [9.175, 0.704, 6.612], [3.018, 1.861, 8.256], [0.664, 1.31, 7.416], [6.733, 9.967, 5.502], [9.303, 6.753, 0.035], [9.586, 10.482, 3.766], [7.092, 10.237, 8.131], [7.634, 7.04, 2.212], [1.727, 3.838, 7.453], [3.989, 8.849, 10.352], [8.81, 8.63, 5.971], [2.604, 6.89, 2.508], [3.901, 4.213, 2.565], [6.81, 0.077, 10.455], [8.679, 4.994, 9.07], [9.769, 3.34, 7.167], [8.245, 7.834, 8.24], [8.84, 9.452, 1.413], [2.825, 7.544, 7.575], [5.962, 5.569, 3.993], [0.768, 5.541, 9.095], [7.992, 1.391, 2.03], [6.881, 4.018, 6.799], [0.022, 8.909, 7.811], [10.32, 3.934, 0.76], [4.508, 0.482, 4.245], [1.858, 0.341, 4.286], [8.447, 5.817, 4.93], [4.275, 4.885, 6.951], [5.071, 2.053, 1.167], [1.953, 7.288, 10.518], [0.756, 2.592, 9.631], [10.104, 6.532, 6.876], [4.599, 0.312, 9.099], [5.273, 8.487, 8.123], [3.71, 5.836, 9.423], [3.121, 8.895, 4.617], [5.198, 1.672, 6.83], [6.049, 7.043, 6.421], [8.539, 3.738, 3.094], [4.977, 7.051, 1.748], [2.278, 4.556, 0.304], [2.571, 9.445, 1.851], [9.331, 0.274, 9.529], [6.135, 3.004, 3.239], [10.041, 5.977, 2.904], [6.159, 9.368, 2.114], [0.819, 7.761, 4.842], [4.926, 3.239, 9.347], [6.178, 5.847, 9.008], [2.947, 2.867, 5.099], [0.241, 0.372, 1.517], [0.806, 5.032, 5.451], [6.002, 4.531, 1.029], [10.662, 2.311, 4.938], [1.561, 10.096, 9.623], [7.572, 1.57, 4.669], [0.073, 8.576, 2.366], [1.047, 3.041, 2.582]], "Si": [[10.193, 1.91, 6.384], [9.553, 8.012, 7.272], [7.789, 0.526, 9.138], [2.174, 5.732, 9.997], [7.606, 2.354, 3.237], [6.359, 7.883, 1.533], [5.183, 3.438, 1.989], [4.051, 0.788, 7.633], [10.076, 10.084, 2.312], [3.231, 10.518, 4.883], [1.537, 2.465, 8.27]]}}, "run_times": ["melt and quench on the learned potential PET-MAD-S 1.6 (with VASP's single points, to correct its pressure), 6 runs (98 to 103 atoms): 2,166 to 5,388 s each on 16 vCPUs (AMD EPYC).", "r²SCAN+rVV10 relaxation in VASP, 6 runs (98 to 103 atoms): 622 to 2,976 s each on 16 vCPUs (AMD EPYC, Intel Xeon).", "r²SCAN response to a field in VASP, 4 runs (98 to 103 atoms): 1,852 to 2,724 s each on 16 vCPUs (AMD EPYC, Intel Xeon).", "r²SCAN+rVV10 force constants in VASP, 4 runs (98 to 103 atoms): 1,328 to 1,475 s each on 16 vCPUs (AMD EPYC).", "r²SCAN+rVV10 elastic constants in VASP, 6 runs (98 to 103 atoms): 2,137 to 3,042 s each on 16 vCPUs (AMD EPYC, Intel Xeon).", "HSE06 levels in VASP, 4 runs (98 to 103 atoms): 205 to 368 s each on 16 vCPUs (AMD EPYC).", "r²SCAN optical spectrum in VASP, 4 runs (98 to 103 atoms): 997 to 1,907 s each on 16 vCPUs (AMD EPYC, Intel Xeon)."]}